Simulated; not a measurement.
{"formula": "Mg14CuGa", "space_group": "P-6m2", "property": "optical response and colour of a metal", "method": {"name": "r²SCAN", "program": "dft", "known_error": "In our tests on 21 metals, its reflectance near 633 nm missed the measured one by 4 percentage points in the median, but by 19 to 28 in copper, TiN and AuAl₂, and in an earlier test by 38 in VN."}, "notes": ["The spectrum is that of independent particles, without local fields or spin–orbit coupling. The free electrons' damping isn't calculated, but taken as 0.1 eV. The transitions between bands are smeared by 0.1 eV, and their lifetimes, which would smooth peaks and dips, are left out.", "A reflectance is a flat surface's at normal incidence, and the colour is that of its mirror reflection in daylight. They and ε are means over polarisations. The film is free-standing and has that mean ε, and the sunlight is AM1.5G. The sphere is far smaller than the wavelength, and a value for a range is a mean over photon energy.", "The lowest plasmon is taken as the first energy at which ε₁ rises through zero with an ε₂ under 2, or under 5 if that zero is sharp. The strongest peak of energy loss can lie far higher. Over 8 eV ε₁ often grazes zero, so the plasmon can be many eV wide, and another zero could have counted. Its energy hasn't been tested against measurement."], "values": {"unscreened_plasma_energy_of_free_electrons_eV": 5.15, "polarisation_of_plasmon_and_onset": "none, as they are those of the mean ε", "lowest_plasmon_eV": 11.38, "interband_onset_eV": null, "reflectance_percent": {"450 nm": 88, "550 nm": 89, "633 nm": 88, "650 nm": 88}, "permittivity_at_633_nm": {"ε1": -35, "ε2": 14}, "interband_ε2": {"0.5 eV": 149, "0.75 eV": 114, "1 eV": 76, "1.25 eV": 59, "1.5 eV": 39, "2 eV": 13, "3 eV": 3.7, "5 eV": 0.78}, "plasmonic_quality_−ε1/ε2_at_633_nm": 2.4, "colour_CIELAB": {"L*": 95, "a*": 0, "b*": 0, "C*": 0}, "sunlight_absorbed_by_an_opaque_piece_percent": 14, "daylight_through_a_10_nm_film_percent": 20, "width_of_hyperbolic_range_eV": 0.0, "absorption_of_a_small_sphere_in_water_um2_per_um3": {"400 to 700 nm": 5.3, "700 to 1350 nm": 1.4}, "mean_interband_ε2_from_800_to_2500_nm": 84}, "structure": {"cell": {"a": 6.221, "c": 9.986}, "sites": [["Mg", "2g", 0, 0, 0.2511], ["Mg", "3j", 0.8346, 0.1654, 0], ["Mg", "3k", 0.8331, 0.1669, 0.5], ["Mg", "6n", 0.4957, 0.5043, 0.2452], ["Cu", "1c", "1/3", "2/3", 0], ["Ga", "1d", "1/3", "2/3", 0.5]], "relaxed_in": "r²SCAN", "starting_structure": "a calculated one from the Alexandria database"}, "ground_state": {"method": "r²SCAN", "program": "dft", "energy_above_hull_meV_per_atom": 59, "magnetic_order": "none"}, "notes_on_the_results": {"notes": ["The free electrons' plasma energy is 5.15 eV (5.1 across c and 5.2 along c). With the transitions between bands, the lowest plasmon lies at 11.38 eV, where the mean ε₁ rises through zero and ε₂, with the free electrons' part, is 0.13.", "The mean ε₂ of the transitions between bands is already over 1 at 0.3 eV, the lowest energy that is looked at, so no onset is given. But it falls under 1 higher up. Counting only energies below 5 eV, it stays there longest from 4.60 eV, and that stretch lasts up to 20 eV, as far as is looked. A clear window, in which it stays under 1 just above the plasmon, is looked for only where the plasmon lies under 5 eV.", "The absorption of a small sphere of it in water has no strong, clear peak between 0.5 and 5 eV, but rises to 296 μm² per μm³ by 5 eV. The sphere's plasmon needs ε₁ near −3.5 and a small ε₂."]}, "run_times": {"this_property": ["r²SCAN single point with independent-particle optics (16 atoms, 245 k-points, 189 bands, k·p interpolation between the k-points): 4.9 min on 4 vCPUs (Intel Xeon)."]}}